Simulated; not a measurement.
{"formula": "C18H20Ag2N8", "space_group": "P-1", "property": "spin–orbit splittings at the band edges", "method": {"name": "r²SCAN with spin–orbit coupling", "program": "dft", "known_error": "In our tests on 11 semiconductors with no atom heavier than tellurium, r²SCAN's split-off energies were typically 5% under the measured ones (in Carrier and Wei, arXiv:cond-mat/0403409), while its gaps are usually too narrow, and its spin splittings have had only one test against measurement (Sakano et al., arXiv:1205.3005)."}, "notes": ["The bands, and so the gap, were made self-consistent with spin–orbit coupling, with no atom moved.", "The crystal has an inversion, which with time reversal keeps every level twofold, so no band's spins are split.", "Coordinates of k are in the reciprocal axes of the conventional cell.", "The remaining notes are on the crystal's structure and ground state.", "In a crystal of molecules, the gap in r²SCAN+rVV10 was typically 35 to 45% narrower than by G₀W₀ in our tests."], "caution": "The crystal's structure or ground state is in some doubt; see the notes after the results.", "structure": {"cell": {"a": 6.706, "b": 6.786, "c": 10.917, "alpha": 93.57, "beta": 96.48, "gamma": 70.72}, "sites": [["Ag", "2i", 0.2819, 0.0482, 0.4212], ["C", "2i", 0.0451, 0.6424, 0.0873], ["C", "2i", 0.1006, 0.2004, 0.5583], ["C", "2i", 0.146, 0.3013, 0.9862], ["C", "2i", 0.1918, 0.4432, 0.0737], ["C", "2i", 0.2283, 0.8068, 0.8244], ["C", "2i", 0.2163, 0.6345, 0.7311], ["C", "2i", 0.3928, 0.9304, 0.2563], ["C", "2i", 0.3958, 0.3822, 0.151], ["C", "2i", 0.5991, 0.4164, 0.3468], ["N", "2i", -0.0326, 0.2916, 0.6199], ["N", "2i", 0.4013, 0.4455, 0.2675], ["N", "2i", 0.4284, 0.8698, 0.1565], ["N", "2i", 0.4323, 0.7357, 0.8986], ["H", "2i", 0.0827, 0.7532, 0.1536], ["H", "2i", 0.1034, 0.8427, 0.8862], ["H", "2i", 0.0677, 0.6824, 0.6715], ["H", "2i", 0.262, 0.5361, 0.3018], ["H", "2i", 0.2591, 0.1461, 0.9778], ["H", "2i", 0.2148, 0.9498, 0.7777], ["H", "2i", 0.2235, 0.4954, 0.7788], ["H", "2i", 0.4425, 0.7746, 0.9911], ["H", "2i", 0.5829, 0.5611, 0.4007], ["H", "2i", 0.622, 0.2911, 0.4112]], "relaxed_in": "r²SCAN+rVV10", "starting_structure": "a measured one from the Crystallography Open Database"}, "values": {"r²SCAN_gap_without_the_coupling_eV": 2.83, "r²SCAN_gap_with_the_coupling_eV": 2.82, "valence_top_at": "zone-boundary point k = (0, 0.5, 0)", "conduction_bottom_at": "zone-boundary point k = (0, 0.5, −0.5)", "valence_spin_splitting_meV": 0, "valence_spin_splitting_coefficient_α_eV_Å": 0, "conduction_spin_splitting_meV": 0, "conduction_spin_splitting_coefficient_α_eV_Å": 0}, "ground_state": {"method": "r²SCAN+rVV10", "program": "dft", "energy_above_hull_meV_per_atom": 216, "magnetic_order": "none"}, "notes_on_the_results": {"notes": ["Without the coupling, neither edge is a threefold level that lies clear of the other bands, so no split-off energy is given.", "The remaining notes are on the crystal's structure and ground state.", "The crystal's relaxation moved far from the starting structure.", "Its volume ends 10% smaller and its cell's b ends 7% shorter than in the measured structure from which it began. The calculation leaves out thermal and zero-point expansion."]}, "run_times": {"this_property": ["r²SCAN single point, 2 runs (48 atoms): 8 s (24 k-points) and 20 s (90 k-points) on 16 vCPUs (AMD EPYC).", "r²SCAN single point with band energies, 2 runs (48 atoms, 24 k-points): 13 s (bands at 23 k-points) and 22 s (bands at 92 k-points) on 16 vCPUs (AMD EPYC).", "r²SCAN+SOC single point with band energies (48 atoms, 24 k-points, with a search for the band edges over many further k-points): 28 s on 16 vCPUs (AMD EPYC).", "Together these used 24 vCPU-minutes."]}}